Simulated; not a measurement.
{"formula": "Co3Pd", "space_group": "I4/mmm", "property": "optical response and colour of a metal", "method": {"name": "r²SCAN", "program": "dft", "known_error": "In our tests on 21 metals, its reflectance near 633 nm missed the measured one by 4 percentage points in the median, but by 19 to 28 in copper, TiN and AuAl₂, and in an earlier test by 38 in VN."}, "notes": ["The spectrum is that of independent particles, without local fields or spin–orbit coupling. The free electrons' damping isn't calculated, but taken as 0.1 eV. The transitions between bands are smeared by 0.1 eV, and their lifetimes, which would smooth peaks and dips, are left out.", "A reflectance is a flat surface's at normal incidence, and the colour is that of its mirror reflection in daylight. They and ε are means over polarisations. The film is free-standing and has that mean ε, and the sunlight is AM1.5G. The sphere is far smaller than the wavelength, and a value for a range is a mean over photon energy.", "These are the figures of the magnetic order that is given, and can change much with that order. The plasma energy and colour can be far off if the moments are false.", "The lowest plasmon is taken as the first energy at which ε₁ rises through zero with an ε₂ under 2, or under 5 if that zero is sharp.", "The remaining notes are on the crystal's structure and ground state.", "r²SCAN puts the magnetic metals Cr, Fe and Co too low in energy beside many of their compounds, so one that has been made can seem unstable, most of all where that element is among its competing phases.", "r²SCAN can give a metal moments that are too large, or that the real one lacks, and can choose the wrong order."], "caution": "The crystal's structure or ground state is in some doubt; see the notes after the results.", "structure": {"cell": {"a": 3.657, "c": 7.195}, "sites": [["Co", "2a", 0, 0, 0], ["Co", "4d", 0, 0.5, 0.25], ["Pd", "2b", 0, 0, 0.5]], "relaxed_in": "r²SCAN", "starting_structure": "a calculated one from the Alexandria database"}, "values": {"unscreened_plasma_energy_of_free_electrons_eV": 6.71, "least_unscreened_plasma_energy_over_polarisations_eV": 6.63, "polarisation_of_plasmon_and_onset": "none, as they are those of the mean ε", "lowest_plasmon_eV": null, "interband_onset_eV": null, "reflectance_percent": {"450 nm": 65, "550 nm": 62, "633 nm": 67, "650 nm": 67}, "permittivity_at_633_nm": {"ε1": -11, "ε2": 24}, "interband_ε2": {"0.5 eV": 69, "0.75 eV": 42, "1 eV": 38, "1.25 eV": 29, "1.5 eV": 23, "2 eV": 22, "3 eV": 13, "5 eV": 6.6}, "plasmonic_quality_−ε1/ε2_at_633_nm": 0.48, "colour_CIELAB": {"L*": 84, "a*": 3, "b*": -1, "C*": 3}, "sunlight_absorbed_by_an_opaque_piece_percent": 29, "daylight_through_a_10_nm_film_percent": 20, "width_of_hyperbolic_range_eV": 0.0, "absorption_of_a_small_sphere_in_water_um2_per_um3": {"400 to 700 nm": 13, "700 to 1350 nm": 3.9}, "mean_interband_ε2_from_800_to_2500_nm": 38}, "ground_state": {"method": "r²SCAN", "program": "dft", "energy_above_hull_meV_per_atom": 65, "magnetic_order": "ferromagnetic"}, "notes_on_the_results": {"notes": ["The free electrons' plasma energy is 6.71 eV (6.6 across c and 6.9 along c). The mean ε₁ first rises through zero at 10.17 eV, but with an ε₂ of 2.1 that is too damped to count as a plasmon. With such a loss a zero counts only if its width is under a fifth of its energy, and this one's width is 9.57 eV. The mean ε has no plasmon up to 24 eV.", "The mean ε₂ of the transitions between bands is already over 1 at 0.3 eV, the lowest energy that is looked at, so no onset is given.", "The absorption of a small sphere of it in water has no strong, clear peak between 0.5 and 5 eV, but rises to 80 μm² per μm³ by 5 eV. The sphere's plasmon needs ε₁ near −3.5 and a small ε₂.", "The remaining notes are on the crystal's structure and ground state.", "Another structure of this formula, one built by analogy with a form of Co₃Pt, in space group P6_3/mmc, lies 41 meV per atom below the crystal."]}, "run_times": {"this_property": ["r²SCAN single point with independent-particle optics (4 atoms, 4,500 k-points, 2,250-point k-mesh for the optics, 76 bands, k·p interpolation between the k-points, spin-polarised): 3.6 min on 4 vCPUs (AMD EPYC)."]}}